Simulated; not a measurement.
{"formula": "CaMgCoF6", "space_group": "P-31c", "property": "band gap and magnetic moments under pressure", "method": {"name": "r²SCAN+U (U = 2.3 eV on Co), from cells of slightly less and more volume with the shape and atoms relaxed, at 0 K", "program": "dft", "known_error": "In our tests of r²SCAN on nine mostly stiff crystals without moments, the gap's dE/d ln V was on average 1.0 eV from the measured one and its dE/dP 7 meV per GPa, though a soft crystal's error per GPa can be many times that, and those tests say nothing of a magnet's slopes."}, "notes": ["The remaining notes are on the crystal's structure and ground state.", "In our tests on five chlorides and bromides, the gap in r²SCAN with a U was up to 1.5 eV too narrow. We have tested no fluoride, whose gap may be several eV too narrow.", "r²SCAN+U can choose the wrong magnetic order, or give one to a crystal that really has none."], "caution": "Some of these results are doubtful; see the notes after them.", "structure": {"cell": {"a": 5.242, "c": 9.667}, "sites": [["Ca", "2b", 0, 0, 0], ["Mg", "2c", "1/3", "2/3", 0.25], ["Co", "2d", "2/3", "1/3", 0.25], ["F", "12i", 0.0085, 0.3553, 0.1389]], "relaxed_in": "r²SCAN+U (U = 2.3 eV on Co)", "starting_structure": "a calculated one from the Alexandria database"}, "values": {"gap_slope_with_pressure_meV_per_GPa": -8.2, "gap_slope_with_log_volume_eV": 0.66, "least_direct_gap_slope_with_log_volume_eV": 0.62, "log_moment_slope_with_log_volume": -0.01, "hydrostatic_bulk_modulus_GPa": 80.5}, "ground_state": {"method": "r²SCAN+U", "program": "dft", "energy_above_hull_meV_per_atom": 26, "band_gap_eV": 4.1, "magnetic_order": "ferromagnetic", "kind_of_order_is_decided_in_this_method": false}, "notes_on_the_results": {"notes": ["With 2% less and more volume (steps of 0.02 in ln V), and the shape and atoms relaxed, in the same magnetic order, the pressure changes by +1.66 and −1.56 GPa, which is a bulk modulus of 80.5 GPa. Each 1% of volume changes a by 0.21% and c by 0.59%.", "The r²SCAN+U gap changes by −14 meV when squeezed and by +13 meV when stretched, so dE/d ln V is 0.66 eV and dE/dP is −8.2 meV per GPa.", "The least direct gap changes by −13 meV when squeezed and by +12 meV when stretched, so its dE/d ln V is 0.62 eV and its dE/dP is −7.8 meV per GPa.", "The integral of the spin density's size, which is 0.34 μB per atom, changes by +0.01% when squeezed and by −0.01% when stretched, so d ln m/d ln V is −0.01. The net moment doesn't change.", "A slope of under 1 eV in the volume is within the method's error, so even its sign is unsure.", "The remaining notes are on the crystal's structure and ground state.", "The magnetic order is undecided, since the lowest states are too close to rank with confidence."]}, "run_times": {"this_property": ["r²SCAN+U relaxation in a fixed cell, 7 runs (18 atoms, 196 k-points, spin-polarised): from 14 s (1 step) to 25 s (4 steps) on 16 vCPUs (AMD EPYC), summing to 2.3 min.", "r²SCAN+U single point with band energies, 3 runs (18 atoms, 196 k-points, spin-polarised): from 14 s (bands at 30 k-points) to 18 s (bands at 32 k-points) on 16 vCPUs (AMD EPYC), summing to 48 s.", "Together these used 49 vCPU-minutes."]}}